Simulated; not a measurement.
{"fragment": "CH3C(C)CH2", "formula": "C4H5", "face": "Mo₅Si₃(110)", "about": "Part of a network of reactions for the thermal atomic layer deposition of Mo5Si3 on itself. The slab was cut from the crystal at rev-vdW-DF2's lattice (a = 9.661, c = 4.905 Å), and is 6.8 Å thick, with its lowest 39% of atoms held and Si outermost. In rev-vdW-DF2 it had the lowest surface energy of 18 endings of 3 low-index faces that aren't polar, each in its smallest cell, at chemical potentials midway between those of the film's equilibria with its two neighbouring solids. In rev-vdW-DF2's tests of this slab with Cl, CO and an adatom, a finer k-mesh than the energies' moved an energy of adsorption by up to 0.01 eV (0.7%), a wider cell (where the site was the same) by 0.010 eV (0.5%), and more held layers by 0.11 eV (5.8%), where the percentages are of those energies' mean size.", "method": "Plane-wave PAW DFT. rev-vdW-DF2 made the structures and vibrations, from starts that learned potentials proposed, and r²SCAN+rVV10, optB88-vdW and RPBE are single points on those structures. optB88-vdW is close kin to rev-vdW-DF2, so their agreement shows little, and RPBE has no dispersion, so it binds large fragments too weakly. A star marks what is adsorbed. Each fragment is alone in its cell on a clean face, where a film that grows is crowded and rough. Energies are electronic, with no zero-point energy unless they say so. The slab is Mo30Si24, with its lowest 21 atoms held, in a cell of 1.01 nm² by 22.5 Å, with a dipole correction. Its k-mesh is 2×2 shifted for structures and 3×3 for energies, which are extrapolated from a Gaussian smearing of 0.2 eV. Each energy had a search for lower electronic states. rev-vdW-DF2's also tested for a magnet, and the other methods have spin only where it found one. Free molecules and solids were relaxed in rev-vdW-DF2 too, in cells and meshes of their own, and each method has one cutoff for them and the slab. Atoms count as bonded within 1.22 times the sum of their covalent radii plus 0.1 Å, and hollows of different stacking aren't told apart. Wavenumbers are with the slab held still, so by the reduced mass the stretch of a bond to one of its atoms is too low, by up to about half where that atom is much the lighter.", "search": "The learned potential PET-MAD relaxed 112 starts, which were made by docking it at random sites. It then tried 64 changes to the lowest. Another learned potential relaxed 144 more starts. DFT relaxed 4 of the proposed structures.", "known_errors": ["Against 9 binding energies of H, O and small molecules on Ru, Rh and Ir, derived from measurements, the mean absolute error was 0.33 eV (29% of the mean size) in rev-vdW-DF2, 0.49 (43%) in r²SCAN+rVV10, 0.33 (29%) in optB88-vdW and 0.29 (25%) in RPBE. In rev-vdW-DF2, all of them were too strong. RPBE's error is mostly that of NH₃ and two alkanes, which it binds too weakly or not at all. In rev-vdW-DF2, 7 differences between them of over 0.2 eV (0.61 on average) were 25% off, and 100% had the right sign. So rev-vdW-DF2 missed our pass mark (0.2 eV and 25%, with differences under 50% off and 85% right in sign). Trends between faces are barely tested. No measured case had a halogen, a precursor or a large ligand, or was on Mo or a compound.", "A random 75 early fragments were searched again, about three times as hard and from another seed. In rev-vdW-DF2 that found a state over 0.1 eV lower (3% of a mean formation energy) in 6 of them, by at most 0.8 eV. The larger ones among them had had about 50 to 65 starts on PET-MAD, where later ones have 112."], "first_starts_that_became_something_else_on_PET-MAD": {"cyclo[C(CH3)CCH2]*": 2}, "formation_energy_eV": {"reaction": "4 CH4(g) → CH3C(C)CH2* + 5.5 H2(g)", "rev-vdW-DF2": 3.34, "r²SCAN+rVV10": 3.82, "optB88-vdW": 3.36, "RPBE": 4.75, "range": "1.41 eV, 37% of their mean size (0.48 eV without RPBE)", "signs": "agree"}, "in_rev-vdW-DF2": {"bonded": "C to 2 Mo and 1 Si; C to 1 Mo; C to 1 Si", "bonds_to_the_slab_Å": {"C1–Si(s)": [1.92], "C1–Mo(s)": [2.11, 2.23], "C2–Mo(s)": [2.42], "C3–Si(s)": [1.95]}, "own_bonds_Å": {"C1–C2": 1.41, "C2–C3": 1.53, "C3–H4": 1.1, "C3–H5": 1.1, "C2–C6": 1.51, "C6–H7": 1.1, "C6–H8": 1.11, "C6–H9": 1.1}, "bader_charge_e": -1.69, "bader_charges_e": {"C1": -1.11, "C2": -0.09, "C3": -0.59, "H4": 0.02, "H5": 0.02, "C6": 0.03, "H7": 0.01, "H8": 0.01, "H9": 0.0}, "work_function_eV": {"clean": 4.92, "with_it": 4.46}, "d_band_centre_of_the_bonded_atoms_when_clean_eV": -0.32, "largest_move_of_a_slab_atom_Å": 0.13, "poses_and_their_eV_above_it_on_the_structures_mesh": [["C to 2 Mo and 1 Si; C to 1 Mo; C to 1 Si", 0.0], ["C to 1 Mo and 2 Si; C to 1 Mo (×2)", 0.14], ["C to 2 Mo and 1 Si; C to 1 Mo (×2)", 0.16], ["C to 2 Mo and 1 Si; C to 1 Si", 0.45]], "structure_Å": "C1 0.00 0.00 0.37; C2 1.00 0.38 1.28; C3 1.27 1.83 1.67; H4 0.35 2.37 1.94; H5 1.96 1.88 2.53; C6 1.58 -0.65 2.23; H7 1.43 -1.68 1.85; H8 1.06 -0.56 3.19; H9 2.65 -0.49 2.42; Si(s) -1.12 1.06 -0.79; Mo(s) 1.73 0.26 -1.03; Mo(s) -0.26 -1.65 -0.92; Si(s) 2.04 2.68 0.10"}, "run_times": ["a search for a fragment's poses with the learned potential PET-MAD (63 atoms): 395 s on 16 vCPUs (Intel Xeon).", "relaxations with a learned potential, and not DFT (63 atoms): 21 s on one shared H100.", "rev-vdW-DF2 relaxation of a slab, 5 runs (54 to 63 atoms): 20 to 75 s each on 16 vCPUs (AMD EPYC).", "rev-vdW-DF2 single point on a slab, with a search for lower electronic states, 3 runs (54 to 63 atoms): 14 to 178 s each on 16 vCPUs (AMD EPYC, Intel Xeon).", "r²SCAN+rVV10 single point on a slab, with a search for lower electronic states, 2 runs (54 to 63 atoms): 105 to 151 s each on 16 vCPUs (Intel Xeon).", "optB88-vdW single point on a slab, with a search for lower electronic states, 2 runs (54 to 63 atoms): 19 to 45 s each on 16 vCPUs (AMD EPYC).", "RPBE single point on a slab, with a search for lower electronic states, 2 runs (54 to 63 atoms): 16 to 52 s each on 16 vCPUs (AMD EPYC, Intel Xeon).", "rev-vdW-DF2 force constants of an adsorbate by finite differences in the DFT code, 2 runs (63 atoms): 446 to 504 s each on 16 vCPUs (Intel Xeon)."]}